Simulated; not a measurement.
{"formula": "KCrAs2O7", "space_group": "P-1", "property": "band gap", "method": {"name": "HSE06, without phonons or spin–orbit coupling", "program": "dft", "known_error": "In our tests on 44 magnetic insulators of 3d metals, HSE06 missed the measured gap, mostly an edge of absorption, by 0.7 eV on average, and was usually too wide."}, "notes": ["Excitations within a partly filled d shell can absorb light far below this gap.", "Coordinates of k are in the reciprocal axes of the conventional cell.", "The remaining notes are on the crystal's structure and ground state.", "r²SCAN+U can choose the wrong magnetic order, or give one to a crystal that really has none."], "structure": {"cell": {"a": 6.321, "b": 6.424, "c": 8.172, "alpha": 96.17, "beta": 104.29, "gamma": 103.95}, "sites": [["K", "1a", 0, 0, 0], ["K", "1b", 0, 0, 0.5], ["Cr", "2i", 0.376, 0.6934, 0.2252], ["As", "2i", 0.1734, 0.4638, 0.8094], ["As", "2i", 0.4834, 0.2477, 0.3336], ["O", "2i", 0.0907, 0.6975, 0.2824], ["O", "2i", 0.2067, 0.6506, 0.978], ["O", "2i", 0.2321, 0.6129, 0.6468], ["O", "2i", 0.3112, 0.3771, 0.2214], ["O", "2i", 0.333, 0.2894, 0.8312], ["O", "2i", 0.4272, 1.0059, 0.2122], ["O", "2i", 0.4465, 0.2376, 0.5283]], "relaxed_in": "r²SCAN+U (U = 1 eV on Cr)", "starting_structure": "a guess, made by putting other elements into another crystal's structure, and relaxing or resizing it with learned potentials"}, "values": {"band_gap_eV": 4.88, "gap_type": "indirect", "valence_top_at": "zone-boundary point k = (0, 0, 0.5)", "conduction_bottom_at": "Γ", "least_direct_gap_eV": 4.91, "least_direct_gap_at": "Γ", "sizes_of_the_largest_moments_within_atomic_spheres_μB": {"Cr": 2.46}}, "ground_state": {"method": "r²SCAN+U", "program": "dft", "energy_above_hull_meV_per_atom": 0, "band_gap_eV": 3.36, "magnetic_order": "antiferromagnetic"}, "run_times": {"this_property": ["HSE06 single point with band energies (22 atoms, 18 k-points, bands at 6 k-points, spin-polarised): 2.0 min on 16 vCPUs (Intel Xeon)."]}}